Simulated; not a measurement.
{"formula": "GdAlO3", "space_group": "Pnma", "property": "the electronic and static permittivities, Born charges and optical vibrations at Γ", "method": {"name": "the dielectric response, starting from the crystal as relaxed in r²SCAN", "program": "our DFT code", "run_in": "r²SCAN, with HSE06's ε∞", "as_run": ["Our DFT code calculated the vibrations at Γ and the Born charges in r²SCAN, from the forces and the Berry phases with atoms moved, for the relaxed crystal, in its magnetic order. Perturbation theory here doesn't take that functional with spin, so the electronic permittivity is HSE06's, on the same structure. In our tests HSE06's electronic permittivity was 5% below the measured one in MnO, and 7 to 25% below PBEsol+U's in four oxides."], "by_quantity": ["birefringence: HSE06, on the structure from r²SCAN, of the electrons alone, at long wavelengths; in size", "electronic permittivity: HSE06, on the structure from r²SCAN", "refractive index: HSE06, on the structure from r²SCAN, of the electrons alone, at long wavelengths"], "in_general": "Perturbation theory gives the electronic permittivity and, except in most magnets, the Born charges. Where it can't take the ground state's functional, another stands in. Harmonic vibrations give the ions' part. Against measurements, r²SCAN's electronic permittivity was typically 5% off (HSE06's 2%), at worst 31% high or 66% low, and the top frequency 3%. Across 120 crystals, r²SCAN's static permittivity was typically 4% off below 20, and 21% above. Our DFT code gives the electrons' response and force constants. A repeat uses VASP. Our own scripts take slopes where runs give only forces or Berry phases, impose symmetry and sum rules, find the modes, and apply Gonze and Lee's formulas."}, "notes": ["Our DFT code calculated the vibrations at Γ and the Born charges in r²SCAN, from the forces and the Berry phases with atoms moved, for the relaxed crystal, in its magnetic order. Perturbation theory here doesn't take that functional with spin, so the electronic permittivity is HSE06's, on the same structure. In our tests HSE06's electronic permittivity was 5% below the measured one in MnO, and 7 to 25% below PBEsol+U's in four oxides."], "structure": {"cell": {"a": 5.307, "b": 7.444, "c": 5.247}, "sites": [["Gd", "4c", 0.0397, 0.25, 0.491], ["Al", "4a", 0, 0, 0], ["O", "4c", 0.4849, 0.25, 0.5742], ["O", "8d", 0.2147, 0.5394, 0.7152]], "relaxed_in": "r²SCAN", "starting_structure": "a measured one from the Crystallography Open Database"}, "values": {"electronic_permittivity": "3.92 (in HSE06, on the structure from r²SCAN)", "static_permittivity": 19.1, "refractive_index": "1.98 (in HSE06, on the structure from r²SCAN)", "birefringence": "0.028 (in HSE06, on the structure from r²SCAN)", "lowest_optical_vibration_at_Γ_in_cm⁻¹": "96 (in r²SCAN)", "highest_vibration_at_Γ_without_the_longitudinal_shift_in_cm⁻¹": "746 (in r²SCAN)", "highest_vibration_at_Γ_with_the_longitudinal_shift_in_cm⁻¹": 753}, "notes_on_the_results": {"notes": ["Electronic permittivity ε∞, with the ions held: 3.92 along a, 3.87 along b and 3.98 along c, with a mean of 3.92. Well below the gap and above the vibrations, the mean gives a refractive index of 1.980, and the birefringence is 0.028.", "Born charges in e, as means over directions: Gd +4.08, Al +2.98, O1 −2.36 (principal values −2.62, −2.34 and −2.11), O2 −2.35.", "Static permittivity, with the ions free and the cell held: 19.7 along a, 18.3 along b and 19.4 along c, with a mean of 19.1. Of the 15.2 that the ions add to the mean, 3.33 comes from the vibration at 205 cm⁻¹ (kinetic energy 51% O, 31% Gd and 18% Al), 3.32 from that at 201 cm⁻¹ (49% O, 34% Gd and 17% Al) and 3.23 from that at 200 cm⁻¹ (53% O, 30% Gd and 16% Al). The lowest vibration that adds 0.1 or more is at 129 cm⁻¹ (90% Gd), and adds 0.30. The polar vibrations' mean frequency, weighted by what each adds and taken over inverse squares, is 230 cm⁻¹.", "Optical vibrations at Γ, without the longitudinal shift, run from 96 to 746 cm⁻¹, and number 57. The lowest one's kinetic energy is 96% Gd, and the highest one's 100% O. With the field that a long polar wave brings, the highest frequency in any direction is 753 cm⁻¹, and that vibration's kinetic energy is 65% O and 33% Al.", "For comparison, the crystal was relaxed again and calculated wholly in PBEsol. Its volume there is 0.6% smaller. That gives a mean electronic permittivity of 4.57 and a static one of 19.9, with the lowest vibration at 95 cm⁻¹."]}, "run_times": {"this_calculation": ["Our DFT code, r²SCAN finite-difference Γ-point phonons with their ground state (20 atoms, 54 k-points, spin-polarised): 5.0 min on 16 vCPUs (AMD EPYC).", "Our DFT code, r²SCAN single point with Berry-phase polarisation (20 atoms, 75 k-points, spin-polarised): 79 s on 4 vCPUs (AMD EPYC).", "Our DFT code, r²SCAN single point with Berry-phase polarisation, 17 runs (20 atoms, 75 k-points, spin-polarised): 34 s to 2.1 min each on 16 vCPUs, summing to 20 min.", "Our DFT code, HSE06 single point (20 atoms, 18 k-points, spin-polarised): 84 s on 16 vCPUs (Intel Xeon).", "Our DFT code, HSE06 DFPT permittivity and Born charges with their ground state (20 atoms, 18 k-points, spin-polarised): 5.0 min on 16 vCPUs (AMD EPYC).", "Our DFT code, PBEsol single point, 2 runs (20 atoms, spin-polarised): 57 s (54 k-points) and 2.0 min (200 k-points) on 4 vCPUs (Intel Xeon).", "Our DFT code, PBEsol relaxation (20 atoms, 54 k-points, spin-polarised, 7 steps): 70 s on 16 vCPUs (Intel Xeon).", "Our DFT code, PBEsol single point with band energies, 3 runs (20 atoms, 200 k-points, spin-polarised): from 23 s (bands at 21 k-points) to 51 s (bands at 81 k-points) on 16 vCPUs, summing to 1.9 min.", "Our DFT code, PBEsol DFPT Γ-point phonons, permittivity and Born charges with their ground state (20 atoms, 54 k-points, 96-point k-mesh for the field's response in a reduced basis, spin-polarised): 7.3 min on 16 vCPUs (Intel Xeon).", "Together these used 11 vCPU-hours."]}}